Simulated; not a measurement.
{"formula": "C2H10N2O12S4Zn3", "space_group": "C2/c", "property": "band gap under pressure", "method": {"name": "r²SCAN+rVV10, from cells of slightly less and more volume with the shape and atoms relaxed, at 0 K", "program": "dft", "known_error": "In our tests of r²SCAN on nine mostly stiff crystals without moments, the gap's dE/d ln V was on average 1.0 eV from the measured one and its dE/dP 7 meV per GPa, though a soft crystal's error per GPa can be many times that."}, "notes": ["Its molecules, chains or layers are only weakly bound to one another, so the modulus, and any slope per GPa, is rough.", "The remaining notes are on the crystal's structure and ground state.", "The gap in r²SCAN+rVV10 is typically 20 to 30% too narrow, by our tests."], "caution": "Some of these results are doubtful; see the notes after them.", "values": {"gap_slope_with_pressure_meV_per_GPa": 36.9, "gap_slope_with_log_volume_eV": -0.97, "least_direct_gap_slope_with_log_volume_eV": -0.83, "hydrostatic_bulk_modulus_GPa": 26.2}, "structure": {"cell": {"a": 13.477, "b": 8.309, "c": 12.817, "beta": 105.93}, "sites": [["N", "8f", 0.1903, 0.0529, 0.0237], ["H", "8f", 0.1309, 0.0976, 0.0514], ["H", "8f", 0.1626, 0.0418, 0.4722], ["H", "8f", 0.1711, 0.21, 0.8922], ["H", "8f", 0.2039, 0.3772, 0.0598], ["H", "8f", 0.247, 0.0067, 0.0885], ["Zn", "4e", 0, 0.9935, 0.25], ["Zn", "8f", 0.0396, 0.377, 0.405], ["C", "8f", 0.2323, 0.1773, 0.9642], ["S", "8f", 0.0683, 0.289, 0.6321], ["S", "8f", 0.165, 0.2454, 0.2618], ["O", "8f", 0.0238, 0.117, 0.6253], ["O", "8f", 0.0285, 0.391, 0.9201], ["O", "8f", 0.0837, 0.2464, 0.15], ["O", "8f", 0.1258, 0.2906, 0.5436], ["O", "8f", 0.1283, 0.1068, 0.3222], ["O", "8f", 0.142, 0.3972, 0.3192]], "relaxed_in": "r²SCAN+rVV10", "starting_structure": "a measured one from the Crystallography Open Database"}, "ground_state": {"method": "r²SCAN+rVV10", "program": "dft", "energy_above_hull_meV_per_atom": 151, "band_gap_eV": 5.14, "magnetic_order": "none"}, "notes_on_the_results": {"notes": ["With 2% less and more volume (steps of 0.02 in ln V), and the shape and atoms relaxed, the pressure changes by +0.56 and −0.49 GPa, which is a bulk modulus of 26.2 GPa. Each 1% of volume changes a by 0.54%, b by 0.15% and c by 0.38%, and the angles too.", "The r²SCAN+rVV10 gap changes by +20 meV when squeezed and by −19 meV when stretched, so dE/d ln V is −0.97 eV and dE/dP is 36.9 meV per GPa.", "The least direct gap changes by +17 meV when squeezed and by −17 meV when stretched, so its dE/d ln V is −0.83 eV and its dE/dP is 31.8 meV per GPa.", "A slope of under 1 eV in the volume is within the method's error, so even its sign is unsure."]}, "run_times": {"this_property": ["r²SCAN+rVV10 relaxation in a fixed cell, 7 runs (66 atoms, 64 k-points): from 18 s (1 step) to 4.0 min (9 steps) on 16 vCPUs, summing to 9.7 min.", "r²SCAN+rVV10 single point with band energies, 3 runs (66 atoms, 18 k-points, bands at 34 k-points): 15 to 21 s each on 16 vCPUs (AMD EPYC), summing to 53 s.", "Together these used 2.8 vCPU-hours."]}}